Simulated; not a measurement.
{"molecule": "CuH", "what": "How copper monohydride ionises, takes up an electron and breaks into ions, in the gas", "formula": "HCu", "about": "Each species is calculated as one molecule in vacuum, in its lowest form found. Molecules are chosen to fill series, and some have never been made.", "series": ["The ions of MH, in the gas", "The ions of CuX, in the gas", "Ions by the loss of H from MH, in the gas", "Ions by the loss of X from CuX, in the gas"], "method": {"program": "PySCF 2.15.1, with density fitting. Our own code converges most of its orbitals, by direct minimisation, moves the atoms, and does some of its sums in a faster order.", "structures": "Relaxed in ωB97X-D3(BJ) and def2-TZVP (def2-SVP on C and H past 12 atoms), with core potentials beyond Kr, and with diffuse s and p functions for an anion. Differences of its forces gave the harmonic vibrations. Hirshfeld's charges and spins rest on spherical, spin-restricted Hartree–Fock atoms in their ground configurations, with fractional fillings.", "search": "A neutral's shapes, conformers and spins were searched with the learned potential OrbMol-v2, and then with DFT. Each ion was relaxed in its likely spins, first in def2-SVP, from the neutral's structure, from forms that the potential proposed and, with up to 8 atoms, from stretched and bent ones. It's the lowest form that any start reached, even if its bonds changed. Other isomers weren't searched for, and may lie lower.", "energies": "Differences of single points on those structures, with all electrons and scalar relativity (X2C), in x2c-TZVPPall with diffuse s, p and d functions (on H, x2c-TZVPall with a diffuse s). Each electronic state is the lowest found in ωB97X-D3(BJ), and the other methods start from it. Open shells are unrestricted, and so is a singlet where that was found to lower it. The main method is ωB97M-V, whose VV10 term is added after convergence, and B2GP-PLYP is a double hybrid. Each species has the spin that is lowest in ωB97M-V, unless all three other functionals put another lower. PBE0, and r²SCAN more so, tend to spread a hole or an extra electron too widely, which makes such ions too stable. An anion counts only if it holds its electron, in ωB97M-V and at its own structure, since the energy of one that doesn't depends on the basis.", "CCSD(T)": "On BHandHLYP's determinant of the same state, in x2c-QZVPPall with diffuse s to f functions (on H, x2c-TZVPPall with diffuse s and p). The empty orbitals are cut to the natural ones with fillings over about 10⁻⁴, and MP2 adds the rest. The valence is correlated, with the outer core of groups 1 to 12 and the filled d shell of groups 13 and 14. It isn't extrapolated to a complete basis.", "shared_terms": "Every method's value includes the same spin–orbit shift, from two-component X2C with Boettger's screening, in a split-valence basis, with 30% exact and 70% non-collinear Slater exchange, whose spin part is scaled where a transition metal's spin would otherwise change. In tests that scaling itself lowered a state by up to 0.14 eV (2% of an ionisation energy), and which states had it isn't recorded. The shift can also miss much of a degenerate level's lowering, which matters most in small radicals of heavy metals. Adiabatic values and thresholds are for 0 K, with the same unscaled zero-point energies. Vertical ones have none. An affinity is positive where the anion lies below the neutral.", "neutrals_whose_search_was_refined_in_PBE0-D3(BJ)_in_dft": ["CuH"]}, "checks_against_measurements": ["On 24 measured vertical ionisation energies of transition metals' compounds (d⁰ and d¹⁰ halides and oxides, metallocenes and two carbonyls), ωB97M-V is off by a mean of 0.22 eV (2.3%), which passes the limit of 5% that was set beforehand, as do its trends. It had no case like this one, so this counts as unchecked.", "On 23 measured adiabatic ionisation energies of transition metals' compounds (small oxides, carbonyls, Cp compounds and three monofluorides), ωB97M-V is off by a mean of 0.22 eV (2.9%), which passes the limit of 5% that was set beforehand, as do its trends. It had no case like this one, so this counts as unchecked.", "On 36 measured adiabatic electron affinities of transition metals' compounds (mostly oxides and carbonyls, with only two halides), ωB97M-V is off by a mean of 0.20 eV (9.8%), which passes the limit of 12% that was set beforehand, as do its trends. It had no case like this one, so this counts as unchecked.", "On 14 measured vertical detachment energies (two thirds of them of metal halides' closed-shell anions), ωB97M-V is off by a mean of 0.13 eV (2.7%), but that is too few to judge. It gave no value for 1 more. Its mean signed error is -2.0%, and its largest is 0.22 eV. Its differences between related molecules are 17% off, and 5 of the 5 that are clearly not zero have the right sign. The other methods' mean errors are PBE0-D3(BJ) 11.1% on 14, r²SCAN-D4 15.0% on 14, B2GP-PLYP-D3(BJ) 5.4% on 14, CCSD(T) 1.2% on 14.", "On 16 measured thresholds of dissociative ionisation (of halomethanes, three hydrides and three carbonyls), ωB97M-V is off by a mean of 0.25 eV (2.1%), which passes the limit of 3% that was set beforehand, as do its trends. It had no case like this one, so this counts as unchecked.", "Vertical affinities and the other thresholds have no check of their own."], "check_of_the_search": "120 of these molecules, of up to 25 atoms, were drawn at random and calculated again from other starts, with twice the search. Of 63 main-group ones, 59 kept their ionisation energies and adiabatic affinity within 0.05 eV (about 0.5% of an ionisation energy), and in 1 a value changed by over 0.2 eV or only one search found the ion. Of 57 with a transition metal, 54 kept their ionisation energies and adiabatic affinity within 0.05 eV (about 0.5% of an ionisation energy), and in none a value changed by over 0.2 eV or only one search found the ion.", "check_in_a_second_code": "Psi4 1.11 repeated ωB97M-V's single points for 56 small molecules drawn at random, from its own first guess and with no search for the electronic state. Of 99 adiabatic ionisation energies and affinities, 88 agree within 0.02 eV (about 0.2% of an ionisation energy, or 1% of an affinity), and 9 differ by over 0.1 eV. In 8 of those Psi4's total energies are the higher, as they would be if it stopped in a higher state. The median difference is 0.3 meV. ", "ionisation": {"vertical_ionisation_energy": {"eV": {"ωB97M-V": 9.39, "PBE0-D3(BJ)": 9.38, "r²SCAN-D4": 9.46, "B2GP-PLYP-D3(BJ)": 9.98, "CCSD(T)": 9.49}, "agreement": "They agree on its sign, and span 0.60 eV (6% of ωB97M-V's).", "of_which_eV": {"spin–orbit": 0.0}}, "adiabatic_ionisation_energy": {"eV": {"ωB97M-V": 9.38, "PBE0-D3(BJ)": 9.37, "r²SCAN-D4": 9.46, "B2GP-PLYP-D3(BJ)": 9.99, "CCSD(T)": 9.48}, "agreement": "They agree on its sign, and span 0.62 eV (7% of ωB97M-V's).", "of_which_eV": {"zero-point": -0.02, "spin–orbit": 0.0}}, "the_ion's_relaxation_from_the_neutral's_structure_in_ωB97M-V_eV": 0.01, "the_orbital_that_is_emptied_in_ωB97M-V": {"percent_on": {"Cu 3d": 37, "Cu 4s": 34, "H 1s": 26}, "rms_radius_Å": 1.3, "without_that_electron_it_is_a": "doublet"}}, "attachment": {"vertical_electron_affinity": {"eV": {"ωB97M-V": 0.29, "PBE0-D3(BJ)": 0.43, "r²SCAN-D4": 0.56, "B2GP-PLYP-D3(BJ)": 0.35, "CCSD(T)": 0.4}, "agreement": "They agree on its sign, and span 0.27 eV (93% of ωB97M-V's).", "of_which_eV": {"spin–orbit": 0.0}}, "adiabatic_electron_affinity": {"eV": {"ωB97M-V": 0.32, "PBE0-D3(BJ)": 0.46, "r²SCAN-D4": 0.58, "B2GP-PLYP-D3(BJ)": 0.36, "CCSD(T)": 0.4}, "agreement": "They agree on its sign, and span 0.26 eV (81% of ωB97M-V's).", "of_which_eV": {"zero-point": 0.02, "spin–orbit": 0.0}}, "anion's_vertical_detachment_energy": {"eV": {"ωB97M-V": 0.37, "PBE0-D3(BJ)": 0.5, "r²SCAN-D4": 0.64, "B2GP-PLYP-D3(BJ)": 0.42, "CCSD(T)": 0.46}, "agreement": "They agree on its sign, and span 0.27 eV (73% of ωB97M-V's).", "of_which_eV": {"spin–orbit": 0.0}}, "the_ion's_relaxation_from_the_neutral's_structure_in_ωB97M-V_eV": -0.01, "the_extra_electron's_orbital_in_the_relaxed_anion_in_ωB97M-V": {"percent_on": {"Cu 4s": 47, "H 1s": 23, "beyond the free atoms' filled and partly filled shells": 27}, "rms_radius_Å": 2.6, "without_that_electron_it_is_a": "singlet"}}, "breaking": {"a_threshold_is": "The least energy that an electron has to bring, for two parts at rest in their lowest forms. An ion can appear later than that, since no barrier or rate of breaking is calculated, and attachment happens only at the molecule's resonances, which aren't calculated either. A negative threshold means that the step gives out energy. To break a bond into neutrals or an ion pair, an electron usually has to excite the molecule first, which can take several eV more than the energy given. Only the breaks that are listed were calculated, and another, such as one within a ligand or the loss of H2 or HX, may need less.", "breaks": [{"parts": [{"species": "Cu", "name": "copper atom", "spins": {"Cu": "doublet", "Cu⁺": "singlet", "Cu⁻": "singlet"}, "in_ωB97M-V_eV": {"adiabatic ionisation energy": 7.7, "adiabatic electron affinity": 1.09}}, {"species": "H", "name": "hydrogen atom", "spins": {"H": "doublet", "H⁺": "singlet", "H⁻": "singlet"}, "in_ωB97M-V_eV": {"adiabatic ionisation energy": 13.45, "adiabatic electron affinity": 0.76}}], "thresholds": [{"bond dissociation energy at 0 K": "CuH → Cu + H", "eV": {"ωB97M-V": 2.76, "PBE0-D3(BJ)": 2.55, "r²SCAN-D4": 2.8, "B2GP-PLYP-D3(BJ)": 2.59, "CCSD(T)": 2.74}, "agreement": "They agree on its sign, and span 0.25 eV (9% of ωB97M-V's).", "of_which_eV": {"zero-point": -0.12, "spin–orbit": 0.0}}, {"dissociative ionisation": "e⁻ + CuH → Cu⁺ + H + 2 e⁻", "eV": {"ωB97M-V": 10.46, "PBE0-D3(BJ)": 10.54, "r²SCAN-D4": 11.07, "B2GP-PLYP-D3(BJ)": 10.42, "CCSD(T)": 10.48}, "agreement": "They agree on its sign, and span 0.65 eV (6% of ωB97M-V's).", "of_which_eV": {"zero-point": -0.12, "spin–orbit": 0.0}, "dissociation_energy_of_CuH⁺_into_these_in_ωB97M-V_eV": 1.08}, {"dissociative ionisation": "e⁻ + CuH → Cu + H⁺ + 2 e⁻", "eV": {"ωB97M-V": 16.22, "PBE0-D3(BJ)": 16.19, "r²SCAN-D4": 16.4, "B2GP-PLYP-D3(BJ)": 16.17, "CCSD(T)": 16.34}, "agreement": "They agree on its sign, and span 0.23 eV (1% of ωB97M-V's).", "of_which_eV": {"zero-point": -0.12, "spin–orbit": 0.0}, "dissociation_energy_of_CuH⁺_into_these_in_ωB97M-V_eV": 6.84}, {"dissociative attachment": "e⁻ + CuH → Cu⁻ + H", "eV": {"ωB97M-V": 1.67, "PBE0-D3(BJ)": 1.46, "r²SCAN-D4": 1.55, "B2GP-PLYP-D3(BJ)": 1.53, "CCSD(T)": 1.51}, "agreement": "They agree on its sign, and span 0.21 eV (13% of ωB97M-V's).", "of_which_eV": {"zero-point": -0.12, "spin–orbit": 0.0}, "dissociation_energy_of_CuH⁻_into_these_in_ωB97M-V_eV": 2.0}, {"dissociative attachment": "e⁻ + CuH → Cu + H⁻", "eV": {"ωB97M-V": 2.0, "PBE0-D3(BJ)": 1.97, "r²SCAN-D4": 2.12, "B2GP-PLYP-D3(BJ)": 2.08, "CCSD(T)": 2.02}, "agreement": "They agree on its sign, and span 0.15 eV (8% of ωB97M-V's).", "of_which_eV": {"zero-point": -0.12, "spin–orbit": 0.0}, "dissociation_energy_of_CuH⁻_into_these_in_ωB97M-V_eV": 2.33}, {"ion pair": "e⁻ + CuH → Cu⁺ + H⁻ + e⁻", "eV": {"ωB97M-V": 9.7, "PBE0-D3(BJ)": 9.96, "r²SCAN-D4": 10.39, "B2GP-PLYP-D3(BJ)": 9.91, "CCSD(T)": 9.76}, "agreement": "They agree on its sign, and span 0.69 eV (7% of ωB97M-V's).", "of_which_eV": {"zero-point": -0.12, "spin–orbit": 0.0}}]}], "notes": ["In ωB97M-V the lowest dissociative ionisation here is e⁻ + CuH → Cu⁺ + H + 2 e⁻, at 10.46 eV. It's the lowest in the other methods too.", "In ωB97M-V the lowest dissociative attachment here is e⁻ + CuH → Cu⁻ + H, at 1.67 eV. It's the lowest in the other methods too."]}, "structures": [{"species": "CuH", "spin": "singlet", "in_ωB97X-D3(BJ)": {"parts": [{"part": "Cu", "count": 1, "Hirshfeld_charge_e": 0.2}, {"part": "H", "count": 1, "distances_Å": {"Cu–H": 1.49}, "Hirshfeld_charge_e": -0.2}], "zero_point_energy_eV": 0.116, "harmonic_wavenumbers_cm⁻¹": "1871", "atoms_Å": "Cu 0.000 0.000 0.000; H -1.470 0.007 -0.240"}}, {"species": "CuH⁺", "spin": "doublet", "⟨S²⟩_in_ωB97M-V": 0.75, "starts_relaxed": {"by DFT": 4}, "in_ωB97X-D3(BJ)": {"parts": [{"part": "Cu", "count": 1, "Hirshfeld_charge_e": 0.96, "Hirshfeld_spin": 0.64}, {"part": "H", "count": 1, "distances_Å": {"Cu–H": 1.507}, "Hirshfeld_charge_e": 0.04, "Hirshfeld_spin": 0.36}], "zero_point_energy_eV": 0.101, "harmonic_wavenumbers_cm⁻¹": "1625", "atoms_Å": "Cu 0.000 0.000 0.000; H -1.483 -0.015 -0.266"}}, {"species": "CuH⁻", "spin": "doublet", "⟨S²⟩_in_ωB97M-V": 0.75, "starts_relaxed": {"by DFT": 4}, "in_ωB97X-D3(BJ)": {"parts": [{"part": "Cu", "count": 1, "Hirshfeld_charge_e": -0.67, "Hirshfeld_spin": 0.9}, {"part": "H", "count": 1, "distances_Å": {"Cu–H": 1.574}, "Hirshfeld_charge_e": -0.33, "Hirshfeld_spin": 0.1}], "zero_point_energy_eV": 0.092, "harmonic_wavenumbers_cm⁻¹": "1488", "atoms_Å": "Cu 0.000 0.000 0.000; H -1.549 -0.015 -0.278"}}], "run_times": ["ωB97X-D3(BJ) relaxations of a neutral species, with its vibrations, and its single points in four functionals and with spin–orbit coupling, and its ions at that structure, its Hartree–Fock orbitals and its dipole in small fields, in PySCF, 3 runs (1 to 2 atoms): 6 to 59 s each on 4 vCPUs (AMD EPYC).", "CCSD(T) in a quadruple-zeta basis, in PySCF, 9 runs (1 to 2 atoms): 4 to 52 s each on 4 vCPUs (AMD EPYC, Intel Xeon).", "ωB97X-D3(BJ) relaxations of a cation, with its vibrations, and its single points in four functionals and with spin–orbit coupling, in PySCF, 3 runs (1 to 2 atoms): 4 to 36 s each on 4 vCPUs (AMD EPYC, Intel Xeon).", "ωB97X-D3(BJ) relaxations of an anion, with its vibrations, and its single points in four functionals and with spin–orbit coupling, in PySCF, 3 runs (1 to 2 atoms): 4 to 64 s each on 4 vCPUs (AMD EPYC)."]}